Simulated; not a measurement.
{"formula": "WMo3Te2Se4S2", "space_group": "P3m1", "property": "relaxed structure and formation energy", "method": {"name": "r²SCAN+rVV10", "program": "dft", "known_error": "On layered crystals in our tests, it missed measured formation enthalpies by 0.08 eV per atom and volumes by 1.9% on average. Its competing phases and elements may have used any of our builds. Put on one zero, their energies agreed within 0.13 meV per atom in nine of ten, but about one magnetic run in fifty ended in another state."}, "notes": ["A learned potential took the relaxation's first steps, and DFT finished it. No distortion of lower symmetry was looked for, except any that an order of spins or orbitals brings, so the crystal may be unstable against one.", "The values with spin–orbit coupling rest on a further run, with no atom moved. All the others leave it out.", "The hull is built from a list of measured and predicted phases of these elements, in the same method. Most of those were relaxed by a learned potential and then loosely by DFT, which in a few left the potential's cell as it was.", "In our tests the cohesive energies of 22 transition metals missed by 0.4 eV per atom on average, and a compound carries its elements' errors in proportion.", "A label such as Mo1 counts that element's sites, in the structure's order."], "caution": "Some of these results are doubtful; see the notes after them.", "structure": {"cell": {"a": 3.326, "c": 26.427}, "sites": [["W", "1a", 0, 0, 0], ["Mo", "1a", 0, 0, 0.4913], ["Mo", "1b", "1/3", "2/3", 0.2526], ["Mo", "1b", "1/3", "2/3", 0.7383], ["Te", "1b", "1/3", "2/3", 0.0715], ["Te", "1b", "1/3", "2/3", 0.9285], ["Se", "1a", 0, 0, 0.6758], ["Se", "1a", 0, 0, 0.8007], ["Se", "1b", "1/3", "2/3", 0.4288], ["Se", "1b", "1/3", "2/3", 0.5537], ["S", "1a", 0, 0, 0.1955], ["S", "1a", 0, 0, 0.3097]], "relaxed_in": "r²SCAN+rVV10", "before_relaxation": {"source": "a calculated one from the Alexandria database", "space_group": "P3m1", "cell": {"a": 3.345, "c": 29.086}, "sites": [["W", "1a", 0, 0, 0], ["Mo", "1a", 0, 0, 0.4892], ["Mo", "1b", "1/3", "2/3", 0.2521], ["Mo", "1b", "1/3", "2/3", 0.7404], ["Te", "1b", "1/3", "2/3", 0.0657], ["Te", "1b", "1/3", "2/3", 0.9344], ["Se", "1a", 0, 0, 0.6831], ["Se", "1a", 0, 0, 0.7977], ["Se", "1b", "1/3", "2/3", 0.4319], ["Se", "1b", "1/3", "2/3", 0.5464], ["S", "1a", 0, 0, 0.2], ["S", "1a", 0, 0, 0.3042]]}}, "values": {"formation_energy_eV_per_atom": -0.603, "energy_above_hull_meV_per_atom": 79, "cohesive_energy_eV_per_atom": 4.63, "band_gap_eV": 0.0, "states_at_fermi_level_per_eV_per_atom": 0.06, "unenhanced_sommerfeld_coefficient_mJ_per_K2_per_mol_of_atoms": 0.15, "density_g_per_cm3": 7.26, "volume_Å3_per_atom": 21.09, "magnetic_order": "none", "formation_energy_with_spin_orbit_eV_per_atom": -0.595, "band_gap_with_spin_orbit_eV": 0.0, "states_at_fermi_level_with_spin_orbit_per_eV_per_atom": 0.08, "dimensions_of_bonding": 2, "is_polar": true, "nearest_neighbours_Å": {"Mo–S": 2.44, "Mo–Se": 2.53, "W–Te": 2.69}, "neighbours": {"W": "6 Te at 2.69 Å and 6 W at 3.33 Å [WTe₆ trigonal prism]", "Mo1 and Mo3": "6 Se at 2.53 Å and 6 Mo at 3.33 Å [MoSe₆ trigonal prism]", "Mo2": "6 S at 2.44 Å and 6 Mo at 3.33 Å [MoS₆ trigonal prism]", "Te1 and Te2": "3 W at 2.69 Å", "Se1, Se2, Se3 and Se4": "3 Mo at 2.53 Å", "S1 and S2": "3 Mo at 2.44 Å"}, "lowest_mixture_of_other_formulas": [{"formula": "MoSe2", "space_group": "R3m", "share_of_atoms": 0.5, "formation_energy_eV_per_atom": -0.754, "structure_is_from": "the Materials Project"}, {"formula": "MoTe2", "space_group": "P6_3/mmc", "share_of_atoms": 0.25, "formation_energy_eV_per_atom": -0.306, "structure_is_from": "the Materials Project"}, {"formula": "WS2", "space_group": "P6_3/mmc", "share_of_atoms": 0.25, "formation_energy_eV_per_atom": -0.916, "structure_is_from": "the Materials Project"}], "energy_above_that_mixture_meV_per_atom": 79}, "notes_on_the_results": {"notes": ["The states at the Fermi level are averaged over about 0.1 eV. Its bands overlap so little that this average may be what gives it most of them, so they and the Sommerfeld coefficient are only rough.", "Through its 6 Te, W shares edges with 6 W. Through their 6 Se, Mo1 and Mo3 each share edges with 6 Mo. Through its 6 S, Mo2 shares edges with 6 Mo.", "The strongest bonds, judged by their lengths, form layers, and the shortest contact between those is Se–S at 3.69 Å.", "The formation energy is relative to bcc W, bcc Mo, trigonal Te, trigonal Se and orthorhombic S₈.", "Another structure of this formula, one from the Materials Project in space group P3m1 too but with its atoms arranged differently, lies 20 meV per atom below the crystal. That structure has a formation energy of −0.624 eV per atom and 21.1 Å³ per atom, and is listed with 12 atoms in its primitive cell. On its own mesh of k-points, that structure's gap is zero in r²SCAN+rVV10.", "No lower state came from starting with parallel spins.", "It has no gap, as the valence and conduction bands overlap, by at least 0.04 eV.", "With spin–orbit coupling it has no gap, as the valence and conduction bands touch. Without it there is none, as they overlap by at least 0.04 eV.", "Its bands, in r²SCAN+rVV10, touch or overlap only slightly, and that functional can close a real gap."]}, "run_times": {"relaxation_and_ground_state": ["The learned potential PET-MAD, first guess at the structure, which DFT may not use (12 atoms): 21 s on 4 vCPUs (Intel Xeon).", "r²SCAN+rVV10 single point, 2 runs (12 atoms): 17 s (49 k-points, spin-polarised) and 18 s (144 k-points, light settings) on 4 vCPUs (AMD EPYC).", "r²SCAN+rVV10 single point, 2 runs (12 atoms, 144 k-points, spin-polarised, light settings): 10 to 14 s each on 16 vCPUs (AMD EPYC).", "r²SCAN+rVV10 relaxation, 3 runs (12 atoms): from 15 s (441 k-points, 2 steps) to 18 s (225 k-points, 5 steps) on 16 vCPUs (AMD EPYC), summing to 49 s.", "r²SCAN+rVV10 single point with band energies, 3 runs (12 atoms, 225 k-points): from 12 s (bands at 39 k-points) to 55 s (bands at 387 k-points) on 16 vCPUs (AMD EPYC), summing to 84 s.", "r²SCAN+rVV10 single point with band energies (12 atoms, 225 k-points, bands at 11 k-points): 25 s on 4 vCPUs (AMD EPYC).", "r²SCAN+rVV10 single point with density of states (12 atoms, 144 k-points, 1,152-point k-mesh for the density of states): 18 s on 16 vCPUs (AMD EPYC).", "r²SCAN+rVV10+SOC single point with density of states (12 atoms, 144 k-points, 1,152-point k-mesh for the density of states): 3.1 min on 16 vCPUs (AMD EPYC).", "r²SCAN+rVV10+SOC single point with band energies (12 atoms, 144 k-points, bands at 10 k-points): 23 s on 16 vCPUs (AMD EPYC).", "Together these used 1.8 vCPU-hours."]}}